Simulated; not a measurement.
{"formula": "Pd14SnSb", "space_group": "P4/mmm", "property": "orbital make-up of the electronic states", "method": {"name": "r²SCAN, with Löwdin's projections of the states", "program": "our DFT code", "known_error": "In our tests on 61 crystals, our DFT code and VASP agreed within 0.05 eV on a centre and 1 point on a share nine times in ten, but another choice of orbitals often changes a share by 10 to 60% of itself, and typically moves a centre by 0.1 eV, or by 0.3 for an early metal's d and 0.7 for a metal's p."}, "notes": ["Our DFT code projects the states on free atoms' orbitals, made orthogonal by Löwdin's method, and our own script averages over energy, so counts and shares are approximate.", "A shell's centre is the mean energy of the middle 80% of its filled states, over all its element's atoms, and its marks are the means around their 10% and 90% points. Its count includes its share of the bonds, so a formally empty shell has one too.", "Energies are from the Fermi level, and states are counted down to −12 eV, or −17 for Sn 5s, Sn 5p, Sb 5s and Sb 5p. A shell may have gaps between its marks, so its centre is a mean and needn't be a level. Weight in a distant band can pull a mark far out, and the centre too.", "Densities of states are of both spins, and are converged to about 5%, except beside narrow peaks and in dips. Those at the Fermi level are averaged over about 0.1 eV, so beside a steep edge they take in its tail.", "The rest of the states lies in shells that aren't named, such as most elements' outer s, or in no orbital, as between the atoms. Most metals' empty p shells aren't projected on, so their neighbours' counts and shares take in part of that weight.", "These states are calculated without spin–orbit coupling, which would split Sb 5p and Sn 5p."], "structure": {"cell": {"a": 5.705, "c": 7.611}, "sites": [["Pd", "1a", 0, 0, 0], ["Pd", "1c", 0.5, 0.5, 0], ["Pd", "2e", 0, 0.5, 0.5], ["Pd", "2f", 0, 0.5, 0], ["Pd", "8r", 0.2503, 0.2503, 0.2501], ["Sn", "1b", 0, 0, 0.5], ["Sb", "1d", 0.5, 0.5, 0.5]], "relaxed_in": "r²SCAN", "starting_structure": "a calculated one from the Alexandria database"}, "values": {"filled_shells": {"Pd 4d": {"electrons_per_atom": 9.3, "centre_eV": -2.56, "lower_mark_eV": -4.6, "upper_mark_eV": -0.6}, "Sn 5s": {"electrons_per_atom": 1.3, "centre_eV": -8.3, "lower_mark_eV": -9.1, "upper_mark_eV": -2.2}, "Sn 5p": {"electrons_per_atom": 2.4, "centre_eV": -4.31, "lower_mark_eV": -6.0, "upper_mark_eV": -1.4}, "Sb 5s": {"electrons_per_atom": 1.5, "centre_eV": -10.32, "lower_mark_eV": -11.3, "upper_mark_eV": -2.6}, "Sb 5p": {"electrons_per_atom": 3.0, "centre_eV": -4.94, "lower_mark_eV": -6.2, "upper_mark_eV": -1.5}}, "states_at_the_fermi_level_per_eV_per_atom": 0.77, "mean_states_per_eV_per_atom_in_ranges_from_the_fermi_level": {"−1.5 to 0 eV": 1.56, "−0.3 to 0 eV": 1.23, "0 to 0.3 eV": 0.58, "0 to 1.5 eV": 0.38}, "shares_at_the_fermi_level_percent": {"Pd 4d": 85, "Sb 5p": 2, "Sn 5p": 2, "Sb 5s": 1, "Sn 5s": 1, "the rest": 8}, "states_at_the_fermi_level_per_eV_per_atom_of_its_element": {"Pd 4d": 0.75, "Sn 5s": 0.11, "Sn 5p": 0.23, "Sb 5s": 0.14, "Sb 5p": 0.3}}, "ground_state": {"method": "r²SCAN", "program": "our DFT code", "energy_above_hull_meV_per_atom": 22, "magnetic_order": "none"}, "notes_on_the_results": {"notes": ["Within 1.5 eV of the Fermi level the density of states, per eV and atom and averaged over about 0.1 eV, is highest (2.14) at the lower end of that range. Within 1.5 eV of the Fermi level it is lowest (0.26) at +1.05 eV."]}, "run_times": {"this_property": ["Our DFT code, r²SCAN single point with density of states (16 atoms, 180 k-points, 1,296-point k-mesh for the density of states): 34 s on 16 vCPUs (Intel Xeon)."]}}